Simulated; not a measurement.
{"formula": "SiO2", "space_group": "Cc", "property": "core-level shift in X-ray photoemission", "of": {"line": "Si 2p", "reference": "silicon, in space group 227"}, "method": {"name": "r²SCAN without spin–orbit coupling, with a core electron taken out of one atom in a supercell of 36 atoms, and the valence electrons relaxed (ΔSCF). Our own script subtracts the reference crystal's result", "program": "VASP 6.6.1, with our DFT code and pydefect 0.10.1 for a charged supercell's images", "known_error": "In our tests on 16 lines of oxides with a gap, 11 shifts were 0.4 to 1.5 eV above the measured ones, by 1.1 on average, and the others, which were Ti's and those of the narrow-gap Bi₂O₂Se, were up to 0.8 below them."}, "notes": ["The hole leaves the supercell charged. The screening part includes a correction of +1.19 eV for its periodic images, with the electrons' permittivity of 2.1 that our DFT code gives in r²SCAN.", "Where Si is bonded to oxygen or fluorine, as here, its line is less sure than usual. In our tests on oxides, a second code's shifts differed from VASP's by 0.3 to 0.5 eV.", "Counted from the valence band's top, as the known error's measurements of such crystals are too, a shift tells as much of that top as of the atom's charge. Counted from the Fermi level, as most spectra are, the line would lie higher by up to that top's real distance from the conduction band. The top is r²SCAN's, whose error differs between kinds of state, so a small shift between two crystals with unlike tops may be the functional's.", "The reference is counted from its valence band's top, so the shift is higher than it would be from its Fermi level, by up to its gap. The reference's hole is corrected for its periodic images, and that is subtracted with it.", "The sites of Si are numbered as the structure lists them, and a value without a site is the mean over its atoms.", "A positive shift is a higher binding energy than the reference's. The initial-state part is from the level's depth in the ground state, and the screening part is positive where the hole is screened less well than in the reference. Satellites, vibrations and surfaces are left out.", "The level's depth is from the crystal's own cell, and the screening part from two runs of the supercell with the same settings, with the hole and without. There the hole's atom is a species of its own, and the others may have softer PAW files.", "The reference was calculated at its measured structure.", "The remaining notes are on the crystal's structure and ground state.", "The gap in r²SCAN is typically 20 to 30% too narrow, by our tests."], "caution": "The crystal's structure or ground state is in some doubt; see the notes after the results.", "values": {"binding_energy_from_the_valence_band_top_eV": 100.14, "binding_energy_shift_eV": 1.35, "initial_state_part_eV": -1.56, "screening_part_eV": 2.91, "binding_energy_from_the_valence_band_top_by_site_eV": {"Si1": 100.14, "Si2": 100.14}, "binding_energy_shift_by_site_eV": {"Si1": 1.35, "Si2": 1.35}, "initial_state_part_by_site_eV": {"Si1": -1.56, "Si2": -1.56}, "screening_part_by_site_eV": {"Si1": 2.91, "Si2": 2.91}, "counted_from": "the valence band's top", "reference_counted_from": "the valence band's top"}, "structure": {"cell": {"a": 5.053, "b": 8.613, "c": 8.282, "beta": 91.94}, "sites": [["Si", "4a", 0, 0.1262, 0], ["Si", "4a", 0.0026, 0.2096, 0.6257], ["O", "4a", 0.2995, 0.1562, 0.0661], ["O", "4a", 0.301, 0.2705, 0.6041], ["O", "4a", 0.4402, 0.4433, 0.0183], ["O", "4a", 0.4624, 0.328, 0.313]], "relaxed_in": "r²SCAN", "starting_structure": "a calculated one from the Materials Project"}, "ground_state": {"method": "r²SCAN", "program": "our DFT code", "energy_above_hull_meV_per_atom": 8, "magnetic_order": "none"}, "notes_on_the_results": {"notes": ["The remaining notes are on the crystal's structure and ground state.", "The crystal lies 8 meV per atom above another structure of this formula, a measured one (COD 9005017) in space group P3_221."]}, "run_times": {"this_property": ["Our DFT code, r²SCAN DFPT permittivity and Born charges with their ground state (12 atoms, 48 k-points, further k-points of its own for the field's response): 12 s on 16 vCPUs (AMD EPYC).", "Our DFT code, r²SCAN DFPT permittivity and Born charges with their ground state (2 atoms, 9×9×9 k-mesh, further k-points of its own for the field's response): 3 s on 4 vCPUs (AMD EPYC).", "pydefect, image-charge correction, 2 runs: 2 s each on 4 vCPUs (AMD EPYC).", "Its runs, timed or not, include those on its reference."]}}